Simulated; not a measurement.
{"formula": "Ba2ScGeS5", "space_group": "Cmc2_1", "property": "orbital make-up of the electronic states", "method": {"name": "r²SCAN+rVV10, with Löwdin's projections of the states", "program": "our DFT code", "known_error": "In our tests on 61 crystals, our DFT code and VASP agreed within 0.05 eV on a centre and 1 point on a share nine times in ten, but another choice of orbitals often changes a share by 10 to 60% of itself, and typically moves a centre by 0.1 eV, or by 0.3 for an early metal's d and 0.7 for a metal's p."}, "notes": ["Our DFT code projects the states on free atoms' orbitals, made orthogonal by Löwdin's method, and our own script averages over energy, so counts and shares are approximate.", "A shell's centre is the mean energy of the middle 80% of its filled states, over all its element's atoms, and its marks are the means around their 10% and 90% points. Its count includes its share of the bonds, so a formally empty shell has one too.", "Energies are from the Fermi level, and states are counted down to −17 eV. A shell may have gaps between its marks, so its centre is a mean and needn't be a level. Weight in a distant band can pull a mark far out, and the centre too.", "Densities of states are of both spins, and are converged to about 5%, except beside narrow peaks and in dips. Those at the Fermi level are averaged over about 0.1 eV, so beside a steep edge they take in its tail.", "The rest of the states lies in shells that aren't named, such as most elements' outer s, or in no orbital, as between the atoms. Most metals' empty p shells aren't projected on, so their neighbours' counts and shares take in part of that weight.", "The empty d shell of Ba is projected on for the shares, and not for the counts.", "The d shells of Ba and Sc are wide enough to take in part of the neighbours' states, so their weight in the filled states and at the Fermi level can be too high.", "These states are calculated without spin–orbit coupling, which would split Ba 5p."], "structure": {"cell": {"a": 4.225, "b": 17.455, "c": 12.343}, "sites": [["Ba", "4a", 0, 0.1204, 0], ["Ba", "4a", 0, 0.1299, 0.3663], ["Sc", "4a", 0, 0.2059, 0.6626], ["Ge", "4a", 0, 0.4424, 0.2452], ["S", "4a", 0, 0.048, 0.6663], ["S", "4a", 0, 0.2987, 0.0342], ["S", "4a", 0, 0.315, 0.3069], ["S", "4a", 0, 0.345, 0.6808], ["S", "4a", 0, 0.5, 0.4082]], "relaxed_in": "r²SCAN+rVV10", "starting_structure": "a calculated one from the Alexandria database"}, "values": {"filled_shells": {"Ba 5p": {"electrons_per_atom": 6.0, "centre_eV": -13.65, "lower_mark_eV": -14.5, "upper_mark_eV": -12.5}, "Sc 3d": {"electrons_per_atom": 1.6, "centre_eV": null, "lower_mark_eV": null, "upper_mark_eV": -2.7}, "Ge 4s": {"electrons_per_atom": 1.5, "centre_eV": -9.47, "lower_mark_eV": -15.6, "upper_mark_eV": -1.3}, "Ge 4p": {"electrons_per_atom": 2.2, "centre_eV": null, "lower_mark_eV": null, "upper_mark_eV": -2.6}, "S 3p": {"electrons_per_atom": 5.0, "centre_eV": -3.67, "lower_mark_eV": -6.0, "upper_mark_eV": -2.4}}, "states_at_the_fermi_level_per_eV_per_atom": 0.042, "mean_states_per_eV_per_atom_in_ranges_from_the_fermi_level": {"−1.5 to 0 eV": 0.052, "−0.3 to 0 eV": 0.041, "0 to 0.3 eV": 0.067, "0 to 1.5 eV": 0.47}, "shares_at_the_fermi_level_percent": {"S 3p": 34, "Ge 4s": 28, "Ge 4p": 13, "Sc 3d": 11, "Ba 5d": 4, "the rest": 10}, "states_at_the_fermi_level_per_eV_per_atom_of_its_element": {"Ba 5d": 0.008, "Sc 3d": 0.043, "Ge 4s": 0.1, "Ge 4p": 0.049, "S 3p": 0.026}}, "ground_state": {"method": "r²SCAN+rVV10", "program": "our DFT code", "energy_above_hull_meV_per_atom": 85, "magnetic_order": "none"}, "notes_on_the_results": {"notes": ["Part of Sc 3d lies far down, among the s bands, which pull its lower mark down to −10.6 eV, and can pull its centre too, which comes out at −4.06 eV, so neither is given as a value.", "Part of Ge 4p lies far down, among the s bands, which pull its lower mark down to −14.5 eV, and can pull its centre too, which comes out at −7.29 eV, so neither is given as a value.", "Within 1.5 eV of the Fermi level the density of states, per eV and atom and averaged over about 0.1 eV, is highest (1.24) at +1.25 eV. Within 1.5 eV of the Fermi level it is lowest (0.041) at −0.35 eV."]}, "run_times": {"this_property": ["Our DFT code, r²SCAN+rVV10 single point with density of states, 2 runs (18 atoms, 243 k-points, 1,536-point k-mesh for the density of states): 3.3 to 3.5 min each on 16 vCPUs (AMD EPYC).", "Of these, the runs added for the analysis of the shells (methods run: r²SCAN+rVV10) used 56 vCPU-minutes.", "Of these, the runs added for the analysis of the Fermi level (methods run: r²SCAN+rVV10) used 53 vCPU-minutes.", "A calculation may also rest on runs that weren't added for it."]}}